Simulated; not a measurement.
{"formula": "LaTa3O9", "space_group": "Pnma", "property": "refractive index and optical absorption", "method": {"name": "r²SCAN by independent particles, moved to HSE06's gap, without excitons, local fields, phonons or spin–orbit coupling", "program": "dft", "known_error": "In our tests on 54 crystals with direct gaps over 1.2 eV, it missed the refractive index measured below the gap by 3% on average, while Abbe numbers were about a quarter too high, and absorption near the edge was often only half the measured."}, "notes": ["r²SCAN misplaces the f levels of La, so the transitions from or to them are unreliable.", "The onsets share the error of HSE06's gap. In our tests on 35 oxides of early transition metals to which it gave over 4 eV, HSE06's gap was always wider than the measured one, mostly an edge of absorption, by 1.0 eV on average.", "The remaining notes are on the crystal's structure and ground state.", "In a wide-gap oxide of Ti, V, Nb, Ta, Mo or W, the gap in r²SCAN is typically 0 to 15% below the measured edge of absorption, by our tests."], "values": {"refractive_index_at_long_wavelengths": 2.18, "electronic_permittivity": 4.74, "refractive_index_at_589_nm": 2.23, "refractive_index_at_589_nm_by_polarisation": {"along a": 2.2, "along b": 2.3, "along c": 2.19}, "birefringence_at_long_wavelengths": 0.087, "birefringence_at_589_nm": 0.101, "abbe_number": 31, "onset_of_direct_absorption_at_1_per_μm_eV": 4.66, "onset_above_band_gap_eV": 0.33, "onset_of_direct_absorption_at_10_per_μm_eV": 5.08, "direct_absorption_at_589_nm_per_μm": 0, "efficiency_of_an_ideal_solar_cell_0.5_μm_thick_by_direct_absorption_percent": 0.0}, "structure": {"cell": {"a": 6.589, "b": 7.685, "c": 12.528}, "sites": [["La", "4c", 0.0486, 0.25, 0.5231], ["Ta", "4a", 0, 0, 0], ["Ta", "8d", 0.2188, 0.0022, 0.2836], ["O", "4c", 0.1918, 0.25, 0.3186], ["O", "4c", 0.2938, 0.25, 0.7959], ["O", "4c", 0.4364, 0.25, 0.5204], ["O", "8d", 0.0271, 0.0327, 0.1565], ["O", "8d", 0.0899, 0.017, 0.6657], ["O", "8d", 0.2165, 0.5278, 0.4568]], "relaxed_in": "r²SCAN", "starting_structure": "a measured one from the Crystallography Open Database"}, "ground_state": {"method": "r²SCAN", "program": "dft", "energy_above_hull_meV_per_atom": 0, "magnetic_order": "none"}, "notes_on_the_results": {"notes": ["Every transition is moved up by 1.03 eV, which makes the least direct gap 4.34 eV, as in HSE06. That is also its band gap, to within 0.02 eV.", "The transition across r²SCAN's least direct gap, at Γ, is weak: its Kane energy 2|p|²/m is 0.11 eV, as a mean over polarisations (0.00 along a, 0.32 along b and 0.00 along c). That is summed over the 2 transitions within about 0.03 eV of the lowest. The first transition at that point whose mean Kane energy is 1 eV or more lies 0.60 eV higher.", "Direct absorption that is under 1 per μm, but can still matter in a thick piece, begins at the least direct gap of 4.34 eV.", "Some polarisation reaches 1 per μm at 4.42 eV, and at 4.84 eV all of them do, a spread of 0.42 eV. By axis, it is first reached at 4.77 eV along a, 4.42 eV along b and 4.84 eV along c.", "Up to 11 eV, the mean ε₂, smoothed, has a peak of 6.6 at 7.1 eV."]}, "run_times": {"this_property": ["HSE06 single point (52 atoms, 8 k-points): 30 s on 16 vCPUs (AMD EPYC).", "r²SCAN single point with independent-particle optics, 2 runs (52 atoms, 36 k-points): 28 s (1 k-point for the optics, 186 empty bands) and 11 min (250 empty bands) on 16 vCPUs (AMD EPYC).", "Together these used 3.1 vCPU-hours."]}}